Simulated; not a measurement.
{"material": "amorphous Zr₀.₇Sr₀.₃O₁.₂₄N₀.₃₁ on GaN", "family": "amorphous insulators on GaN and silicon carbide", "design": {"channel": "GaN", "host": "Zr", "guest": "Sr", "share": 0.3, "nitrogen": 0.2}, "what": "one periodic stack of amorphous Zr₀.₇Sr₀.₃O₁.₂₄N₀.₃₁ and GaN(0001), with two interfaces", "formula": "Ga120Sr12Zr28H18N134O56", "method": "Quenched from the melt with the learned potential PET-MAD, and partly relaxed in r²SCAN with the channel's inner planes held. The barriers use this stack's line-up, HSE06 edges for the channel, and dielectric-dependent PBE0 edges for the vibrating glass. The channel is two mirrored halves, whose backs are capped with hydrogen and face each other across a gap.", "check_against_measurements": {"summary": "Barriers for holes were compared with 18 photoemission values from three groups, mostly of simple oxides on GaN. A change of insulator within one group's values was 0.63 eV off, against 1.03 eV for predicting no change, but among the metal oxides alone it was hardly better than predicting no change. Barriers for electrons failed the same check (1.6 eV off, no better than no change), and oxynitrides, the interface's own dipole and the other properties are unchecked.", "properties": {"barrier for holes": {"bar": "missed, with an error in a change of 0.63 eV, where 0.5 was allowed and predicting no change gives 1.03", "least_change_taken_as_resolved": "0.65 eV"}}, "failed": {"barrier for electrons": "an error in a change of 1.63 eV, against a bar of 0.50 and 1.60 for predicting no change"}}, "caveats": ["The hybrid's gaps of these glasses can miss those of real films by about 2 eV either way. Silica's is 9.9 eV against a measured 8.9 (Afanas'ev and Stesmans, 2000), and MgO's barriers on GaN are 2.3 eV for holes and 0.1 for electrons, against a measured 1.2 and 2.8 (Supardan and colleagues, 2019)."], "caution": "Some of these results are doubtful; see the notes after them.", "against_photoemission": "This very pair wasn't compared. In the check's ZrO₂ on GaN, the insulator's conduction edge over the channel's valence edge is 0.32 eV below one group's measured value, and the barrier for holes is 0.75 eV above one group's measured value. Nitrogen moves the valence edge, and this design may miss by another amount.", "quench_ps": 13.8, "barriers_ev": {"electrons": 1.424, "holes": -0.131}, "r2scan_gap_at_one_k_point_ev": 1.255, "largest_force_left_ev_angstrom": 0.117, "structure_from_learned_potential": {"lattice_angstrom": [[9.567, 5.524, 0.0], [-9.567, 5.524, 0.0], [0.0, 0.0, 47.404]], "sites_fractional": [["Ga", 0.0004, 0.4999, 0.5914], ["Ga", 0.1676, 0.8373, 0.5966], ["Ga", 0.0041, 0.0049, 0.5895], ["Ga", 0.1663, 0.3357, 0.5919], ["Ga", 0.3349, 0.6743, 0.5963], ["Ga", 0.3383, 0.1689, 0.5914], ["Ga", 0.5003, 0.5009, 0.5835], ["Ga", 0.6646, 0.832, 0.5896], ["Ga", 0.5056, 0.0025, 0.5921], ["Ga", 0.6717, 0.3355, 0.5931], ["Ga", 0.8352, 0.6668, 0.5932], ["Ga", 0.8351, 0.1668, 0.5887], ["N", 0.1676, 0.6697, 0.5805], ["N", 0.336, 0.0012, 0.5795], ["N", 0.1734, 0.1719, 0.5777], ["N", 0.3347, 0.507, 0.5796], ["N", 0.4972, 0.8331, 0.578], ["N", 0.5049, 0.3352, 0.5781], ["N", 0.6699, 0.6664, 0.5775], ["N", 0.8341, 0.9985, 0.5771], ["N", 0.6677, 0.1698, 0.5781], ["N", 0.834, 0.5011, 0.5784], ["N", 0.0016, 0.8339, 0.579], ["N", 0.0016, 0.3352, 0.577], ["Ga", 0.1673, 0.668, 0.5385], ["Ga", 0.3329, 0.9989, 0.5379], ["Ga", 0.1678, 0.1675, 0.5368], ["Ga", 0.331, 0.5017, 0.5368], ["Ga", 0.4983, 0.8329, 0.5372], ["Ga", 0.5008, 0.3313, 0.5361], ["Ga", 0.6697, 0.6685, 0.5359], ["Ga", 0.8337, 0.9998, 0.5362], ["Ga", 0.666, 0.1668, 0.5369], ["Ga", 0.8335, 0.5001, 0.5374], ["Ga", 0.0011, 0.8329, 0.5377], ["Ga", 0.0002, 0.3341, 0.5364], ["N", 0.0, 0.5, 0.5236], ["N", 0.1667, 0.8333, 0.5236], ["N", 0.0, 0.0, 0.5236], ["N", 0.1667, 0.3333, 0.5236], ["N", 0.3333, 0.6667, 0.5236], ["N", 0.3333, 0.1667, 0.5236], ["N", 0.5, 0.5, 0.5236], ["N", 0.6667, 0.8333, 0.5236], ["N", 0.5, 0.0, 0.5236], ["N", 0.6667, 0.3333, 0.5236], ["N", 0.8333, 0.6667, 0.5236], ["N", 0.8333, 0.1667, 0.5236], ["Ga", 0.0, 0.5, 0.4823], ["Ga", 0.1667, 0.8333, 0.4823], ["Ga", 0.0, 0.0, 0.4823], ["Ga", 0.1667, 0.3333, 0.4823], ["Ga", 0.3333, 0.6667, 0.4823], ["Ga", 0.3333, 0.1667, 0.4823], ["Ga", 0.5, 0.5, 0.4823], ["Ga", 0.6667, 0.8333, 0.4823], ["Ga", 0.5, 0.0, 0.4823], ["Ga", 0.6667, 0.3333, 0.4823], ["Ga", 0.8333, 0.6667, 0.4823], ["Ga", 0.8333, 0.1667, 0.4823], ["N", 0.1667, 0.6667, 0.4688], ["N", 0.3333, 1.0, 0.4688], ["N", 0.1667, 0.1667, 0.4688], ["N", 0.3333, 0.5, 0.4688], ["N", 0.5, 0.8333, 0.4688], ["N", 0.5, 0.3333, 0.4688], ["N", 0.6667, 0.6667, 0.4688], ["N", 0.8333, 1.0, 0.4688], ["N", 0.6667, 0.1667, 0.4688], ["N", 0.8333, 0.5, 0.4688], ["N", 0.0, 0.8333, 0.4688], ["N", 1.0, 0.3333, 0.4688], ["Ga", 0.1667, 0.6667, 0.4275], ["Ga", 0.3333, 1.0, 0.4275], ["Ga", 0.1667, 0.1667, 0.4275], ["Ga", 0.3333, 0.5, 0.4275], ["Ga", 0.5, 0.8333, 0.4275], ["Ga", 0.5, 0.3333, 0.4275], ["Ga", 0.6667, 0.6667, 0.4275], ["Ga", 0.8333, 1.0, 0.4275], ["Ga", 0.6667, 0.1667, 0.4275], ["Ga", 0.8333, 0.5, 0.4275], ["Ga", 0.0, 0.8333, 0.4275], ["Ga", 1.0, 0.3333, 0.4275], ["N", 0.0, 0.5, 0.414], ["N", 0.1667, 0.8333, 0.414], ["N", 0.0, 0.0, 0.414], ["N", 0.1667, 0.3333, 0.414], ["N", 0.3333, 0.6667, 0.414], ["N", 0.3333, 0.1667, 0.414], ["N", 0.5, 0.5, 0.414], ["N", 0.6667, 0.8333, 0.414], ["N", 0.5, 0.0, 0.414], ["N", 0.6667, 0.3333, 0.414], ["N", 0.8333, 0.6667, 0.414], ["N", 0.8333, 0.1667, 0.414], ["Ga", 0.0, 0.5, 0.3727], ["Ga", 0.1667, 0.8333, 0.3727], ["Ga", 0.0, 0.0, 0.3727], ["Ga", 0.1667, 0.3333, 0.3727], ["Ga", 0.3333, 0.6667, 0.3727], ["Ga", 0.3333, 0.1667, 0.3727], ["Ga", 0.5, 0.5, 0.3727], ["Ga", 0.6667, 0.8333, 0.3727], ["Ga", 0.5, 0.0, 0.3727], ["Ga", 0.6667, 0.3333, 0.3727], ["Ga", 0.8333, 0.6667, 0.3727], ["Ga", 0.8333, 0.1667, 0.3727], ["N", 0.1667, 0.6667, 0.3592], ["N", 0.3333, 1.0, 0.3592], ["N", 0.1667, 0.1667, 0.3592], ["N", 0.3333, 0.5, 0.3592], ["N", 0.5, 0.8333, 0.3592], ["N", 0.5, 0.3333, 0.3592], ["N", 0.6667, 0.6667, 0.3592], ["N", 0.8333, 1.0, 0.3592], ["N", 0.6667, 0.1667, 0.3592], ["N", 0.8333, 0.5, 0.3592], ["N", 0.0, 0.8333, 0.3592], ["N", 1.0, 0.3333, 0.3592], ["H", 0.3333, 1.0, 0.3377], ["H", 0.1667, 0.1667, 0.3377], ["H", 0.3333, 0.5, 0.3377], ["H", 0.5, 0.8333, 0.3377], ["H", 0.6667, 0.6667, 0.3377], ["H", 0.6667, 0.1667, 0.3377], ["H", 0.8333, 0.5, 0.3377], ["H", 0.0, 0.8333, 0.3377], ["H", 1.0, 0.3333, 0.3377], ["Ga", 0.0031, 0.4967, 0.9998], ["Ga", 0.1656, 0.8297, 0.0021], ["Ga", 0.002, 0.9987, 0.9997], ["Ga", 0.1675, 0.3291, 0.9991], ["Ga", 0.3317, 0.6612, 0.9992], ["Ga", 0.3421, 0.1648, 0.9974], ["Ga", 0.503, 0.4962, 0.0022], ["Ga", 0.6679, 0.8318, 0.998], ["Ga", 0.4948, 0.9957, 0.0082], ["Ga", 0.6683, 0.3301, 0.0012], ["Ga", 0.8349, 0.6655, 0.0015], ["Ga", 0.8378, 0.1624, 0.9982], ["N", 0.1689, 0.6633, 0.0138], ["N", 0.3297, 0.9953, 0.0158], ["N", 0.1728, 0.166, 0.0126], ["N", 0.3338, 0.4965, 0.0131], ["N", 0.4985, 0.8284, 0.013], ["N", 0.5026, 0.3301, 0.0143], ["N", 0.6683, 0.6665, 0.014], ["N", 0.8328, 0.9966, 0.0133], ["N", 0.6683, 0.1611, 0.013], ["N", 0.8369, 0.498, 0.0135], ["N", 0.9995, 0.8317, 0.0145], ["N", 0.9999, 0.3294, 0.013], ["Ga", 0.1671, 0.6661, 0.0549], ["Ga", 0.3311, 0.0001, 0.0563], ["Ga", 0.1679, 0.1668, 0.054], ["Ga", 0.3327, 0.499, 0.0546], ["Ga", 0.5, 0.8304, 0.0553], ["Ga", 0.4994, 0.3321, 0.055], ["Ga", 0.6673, 0.6671, 0.0549], ["Ga", 0.8334, 0.9995, 0.0543], ["Ga", 0.6693, 0.1679, 0.0554], ["Ga", 0.8345, 0.5004, 0.0549], ["Ga", 0.9996, 0.8337, 0.0552], ["Ga", 0.0002, 0.3327, 0.0544], ["N", 0.0, 0.5, 0.0683], ["N", 0.1667, 0.8333, 0.0683], ["N", 0.0, 0.0, 0.0683], ["N", 0.1667, 0.3333, 0.0683], ["N", 0.3333, 0.6667, 0.0683], ["N", 0.3333, 0.1667, 0.0683], ["N", 0.5, 0.5, 0.0683], ["N", 0.6667, 0.8333, 0.0683], ["N", 0.5, 0.0, 0.0683], ["N", 0.6667, 0.3333, 0.0683], ["N", 0.8333, 0.6667, 0.0683], ["N", 0.8333, 0.1667, 0.0683], ["Ga", 0.0, 0.5, 0.1096], ["Ga", 0.1667, 0.8333, 0.1096], ["Ga", 0.0, 0.0, 0.1096], ["Ga", 0.1667, 0.3333, 0.1096], ["Ga", 0.3333, 0.6667, 0.1096], ["Ga", 0.3333, 0.1667, 0.1096], ["Ga", 0.5, 0.5, 0.1096], ["Ga", 0.6667, 0.8333, 0.1096], ["Ga", 0.5, 0.0, 0.1096], ["Ga", 0.6667, 0.3333, 0.1096], ["Ga", 0.8333, 0.6667, 0.1096], ["Ga", 0.8333, 0.1667, 0.1096], ["N", 0.1667, 0.6667, 0.1231], ["N", 0.3333, 1.0, 0.1231], ["N", 0.1667, 0.1667, 0.1231], ["N", 0.3333, 0.5, 0.1231], ["N", 0.5, 0.8333, 0.1231], ["N", 0.5, 0.3333, 0.1231], ["N", 0.6667, 0.6667, 0.1231], ["N", 0.8333, 1.0, 0.1231], ["N", 0.6667, 0.1667, 0.1231], ["N", 0.8333, 0.5, 0.1231], ["N", 0.0, 0.8333, 0.1231], ["N", 1.0, 0.3333, 0.1231], ["Ga", 0.1667, 0.6667, 0.1644], ["Ga", 0.3333, 1.0, 0.1644], ["Ga", 0.1667, 0.1667, 0.1644], ["Ga", 0.3333, 0.5, 0.1644], ["Ga", 0.5, 0.8333, 0.1644], ["Ga", 0.5, 0.3333, 0.1644], ["Ga", 0.6667, 0.6667, 0.1644], ["Ga", 0.8333, 1.0, 0.1644], ["Ga", 0.6667, 0.1667, 0.1644], ["Ga", 0.8333, 0.5, 0.1644], ["Ga", 0.0, 0.8333, 0.1644], ["Ga", 1.0, 0.3333, 0.1644], ["N", 0.0, 0.5, 0.1779], ["N", 0.1667, 0.8333, 0.1779], ["N", 0.0, 0.0, 0.1779], ["N", 0.1667, 0.3333, 0.1779], ["N", 0.3333, 0.6667, 0.1779], ["N", 0.3333, 0.1667, 0.1779], ["N", 0.5, 0.5, 0.1779], ["N", 0.6667, 0.8333, 0.1779], ["N", 0.5, 0.0, 0.1779], ["N", 0.6667, 0.3333, 0.1779], ["N", 0.8333, 0.6667, 0.1779], ["N", 0.8333, 0.1667, 0.1779], ["Ga", 0.0, 0.5, 0.2192], ["Ga", 0.1667, 0.8333, 0.2192], ["Ga", 0.0, 0.0, 0.2192], ["Ga", 0.1667, 0.3333, 0.2192], ["Ga", 0.3333, 0.6667, 0.2192], ["Ga", 0.3333, 0.1667, 0.2192], ["Ga", 0.5, 0.5, 0.2192], ["Ga", 0.6667, 0.8333, 0.2192], ["Ga", 0.5, 0.0, 0.2192], ["Ga", 0.6667, 0.3333, 0.2192], ["Ga", 0.8333, 0.6667, 0.2192], ["Ga", 0.8333, 0.1667, 0.2192], ["N", 0.1667, 0.6667, 0.2327], ["N", 0.3333, 1.0, 0.2327], ["N", 0.1667, 0.1667, 0.2327], ["N", 0.3333, 0.5, 0.2327], ["N", 0.5, 0.8333, 0.2327], ["N", 0.5, 0.3333, 0.2327], ["N", 0.6667, 0.6667, 0.2327], ["N", 0.8333, 1.0, 0.2327], ["N", 0.6667, 0.1667, 0.2327], ["N", 0.8333, 0.5, 0.2327], ["N", 0.0, 0.8333, 0.2327], ["N", 1.0, 0.3333, 0.2327], ["H", 0.3333, 1.0, 0.2542], ["H", 0.1667, 0.1667, 0.2542], ["H", 0.3333, 0.5, 0.2542], ["H", 0.5, 0.8333, 0.2542], ["H", 0.6667, 0.6667, 0.2542], ["H", 0.6667, 0.1667, 0.2542], ["H", 0.8333, 0.5, 0.2542], ["H", 0.0, 0.8333, 0.2542], ["H", 1.0, 0.3333, 0.2542], ["Zr", 0.5056, 0.9883, 0.7211], ["Zr", 0.3672, 0.6367, 0.8353], ["N", 0.6633, 0.6522, 0.9121], ["N", 0.194, 0.4588, 0.849], ["O", 0.6963, 0.242, 0.8077], ["O", 0.1132, 0.0102, 0.6834], ["Zr", 0.5566, 0.7757, 0.7772], ["O", 0.4693, 0.0893, 0.6838], ["O", 0.1727, 0.1421, 0.9107], ["O", 0.7205, 0.5021, 0.858], ["Sr", 0.1595, 0.4015, 0.7757], ["O", 0.3518, 0.2855, 0.6824], ["N", 0.8339, 0.6604, 0.6333], ["Zr", 0.53, 0.4903, 0.744], ["O", 0.9893, 0.1205, 0.7348], ["Zr", 0.6765, 0.4689, 0.9384], ["O", 0.9684, 0.4651, 0.6304], ["O", 0.1485, 0.3318, 0.9597], ["O", 0.822, 0.1387, 0.6812], ["Zr", 0.5089, 0.2587, 0.6645], ["Zr", 0.189, 0.1923, 0.6508], ["O", 0.1444, 0.3973, 0.7253], ["Zr", 0.277, 0.1446, 0.8323], ["Zr", 0.689, 0.2381, 0.7665], ["Sr", 0.576, 0.0513, 0.8424], ["O", 0.0435, 0.7699, 0.7451], ["O", 0.5347, 0.3619, 0.9091], ["Sr", 0.9959, 0.9444, 0.769], ["O", 0.3647, 0.2052, 0.6306], ["N", 0.3357, 0.0331, 0.8562], ["O", 0.9016, 0.3573, 0.7519], ["O", 0.3381, 0.5044, 0.9087], ["O", 0.0297, 0.0245, 0.6286], ["Zr", 0.4143, 0.1612, 0.8929], ["O", 0.0831, 0.2445, 0.6816], ["O", 0.1099, 0.1457, 0.8491], ["O", 0.7569, 0.8731, 0.7694], ["O", 0.5222, 0.4966, 0.9628], ["Sr", 0.9774, 0.9193, 0.873], ["O", 0.8413, 0.1575, 0.9589], ["O", 0.3787, 0.7849, 0.8622], ["O", 0.6464, 0.8147, 0.6274], ["N", 0.0022, 0.0006, 0.96], ["O", 0.5243, 0.6004, 0.845], ["Zr", 0.844, 0.5087, 0.6561], ["Sr", 0.9367, 0.4964, 0.8704], ["O", 0.8119, 0.8754, 0.6701], ["Zr", 0.1731, 0.4939, 0.9332], ["O", 0.0628, 0.7475, 0.8586], ["Sr", 0.7465, 0.8973, 0.718], ["Zr", 0.189, 0.2187, 0.7163], ["O", 0.3811, 0.3097, 0.8655], ["O", 0.2055, 0.0526, 0.7357], ["O", 0.0028, 0.8234, 0.9163], ["Zr", 0.5737, 0.5132, 0.8772], ["Zr", 0.8219, 0.8281, 0.9362], ["O", 0.6708, 0.3423, 0.6327], ["Zr", 0.9756, 0.8501, 0.6531], ["Sr", 0.3405, 0.6309, 0.7077], ["N", 0.4598, 0.816, 0.7444], ["Zr", 0.9956, 0.1545, 0.935], ["N", 0.1768, 0.8604, 0.6367], ["Sr", 0.8668, 0.537, 0.7265], ["Sr", 0.64, 0.4715, 0.8097], ["O", 0.0352, 0.5181, 0.9608], ["Zr", 0.9293, 0.2591, 0.7174], ["Zr", 0.9764, 0.3033, 0.6528], ["O", 0.5464, 0.8825, 0.6832], ["O", 0.145, 0.8203, 0.9636], ["Zr", 0.6988, 0.9771, 0.6535], ["N", 0.1534, 0.3315, 0.6309], ["O", 0.8347, 0.6582, 0.9612], ["O", 0.3369, 0.7009, 0.6354], ["O", 0.933, 0.4138, 0.6863], ["N", 0.3271, 0.3258, 0.748], ["N", 0.5684, 0.63, 0.7144], ["Zr", 0.0117, 0.6656, 0.9364], ["O", 0.8306, 0.1521, 0.6275], ["O", 0.5263, 0.0015, 0.6314], ["Zr", 0.5015, 0.6318, 0.9387], ["O", 0.9676, 0.7119, 0.6861], ["O", 0.1428, 0.6417, 0.9086], ["N", 0.6512, 0.8123, 0.9584], ["O", 0.8634, 0.9887, 0.9096], ["Zr", 0.3501, 0.8694, 0.6543], ["Zr", 0.3626, 0.1746, 0.767], ["N", 0.3703, 0.1236, 0.9606], ["O", 0.5371, 0.5834, 0.7808], ["O", 0.2823, 0.8273, 0.6985], ["O", 0.6831, 0.3275, 0.9628], ["O", 0.8452, 0.5081, 0.9158], ["N", 0.472, 0.0792, 0.7571], ["O", 0.6714, 0.4378, 0.6821], ["O", 0.5829, 0.1467, 0.8918], ["O", 0.3031, 0.9635, 0.9115], ["O", 0.5159, 0.8564, 0.8112], ["Sr", 0.6156, 0.6372, 0.6633], ["O", 0.7117, 0.1128, 0.7319], ["Zr", 0.1344, 0.8712, 0.7098], ["Zr", 0.241, 0.8288, 0.8777], ["Zr", 0.2001, 0.3291, 0.8763], ["N", 0.6453, 0.3942, 0.7572], ["O", 0.0522, 0.3258, 0.9058], ["O", 0.3336, 0.6388, 0.9595], ["Zr", 0.188, 0.0088, 0.9413], ["Sr", 0.6082, 0.1001, 0.9406], ["Sr", 0.2966, 0.8394, 0.7824], ["O", 0.2959, 0.6232, 0.7951], ["O", 0.4158, 0.2792, 0.8053], ["O", 0.2097, 0.0265, 0.7955]]}, "structure_after_r2scan": {"lattice_angstrom": [[9.567, 5.524, 0.0], [-9.567, 5.524, 0.0], [0.0, 0.0, 47.404]], "sites_fractional": [["Ga", 0.999, 0.4998, 0.5915], ["Ga", 0.166, 0.8378, 0.5967], ["Ga", 0.003, 0.0049, 0.5896], ["Ga", 0.165, 0.3359, 0.5924], ["Ga", 0.3336, 0.675, 0.596], ["Ga", 0.3371, 0.1696, 0.5916], ["Ga", 0.4997, 0.5016, 0.5839], ["Ga", 0.6634, 0.8326, 0.5898], ["Ga", 0.5039, 0.0024, 0.5922], ["Ga", 0.6705, 0.3358, 0.5931], ["Ga", 0.8344, 0.6674, 0.5932], ["Ga", 0.8337, 0.1668, 0.5887], ["N", 0.1661, 0.6696, 0.5802], ["N", 0.3354, 0.0023, 0.5794], ["N", 0.1723, 0.1723, 0.5776], ["N", 0.3338, 0.507, 0.5795], ["N", 0.4965, 0.8339, 0.5778], ["N", 0.5041, 0.3357, 0.578], ["N", 0.6688, 0.6672, 0.5775], ["N", 0.8332, 0.9989, 0.577], ["N", 0.6666, 0.17, 0.578], ["N", 0.8329, 0.5012, 0.5783], ["N", 0.0008, 0.8347, 0.5788], ["N", 0.0002, 0.3352, 0.577], ["Ga", 0.1669, 0.6681, 0.5387], ["Ga", 0.3328, 0.999, 0.5381], ["Ga", 0.1677, 0.1676, 0.537], ["Ga", 0.3309, 0.5017, 0.5371], ["Ga", 0.4982, 0.8331, 0.5373], ["Ga", 0.5008, 0.3315, 0.5364], ["Ga", 0.6696, 0.6686, 0.5362], ["Ga", 0.8337, 0.9998, 0.5364], ["Ga", 0.6658, 0.1668, 0.5371], ["Ga", 0.8333, 0.5001, 0.5375], ["Ga", 0.0011, 0.833, 0.5378], ["Ga", 0.0002, 0.3342, 0.5367], ["N", 0.0, 0.5, 0.5236], ["N", 0.1667, 0.8333, 0.5236], ["N", 0.0, 0.0, 0.5236], ["N", 0.1667, 0.3333, 0.5236], ["N", 0.3333, 0.6667, 0.5236], ["N", 0.3333, 0.1667, 0.5236], ["N", 0.5, 0.5, 0.5236], ["N", 0.6667, 0.8333, 0.5236], ["N", 0.5, 0.0, 0.5236], ["N", 0.6667, 0.3333, 0.5236], ["N", 0.8333, 0.6667, 0.5236], ["N", 0.8333, 0.1667, 0.5236], ["Ga", 0.0, 0.5, 0.4823], ["Ga", 0.1667, 0.8333, 0.4823], ["Ga", 0.0, 0.0, 0.4823], ["Ga", 0.1667, 0.3333, 0.4823], ["Ga", 0.3333, 0.6667, 0.4823], ["Ga", 0.3333, 0.1667, 0.4823], ["Ga", 0.5, 0.5, 0.4823], ["Ga", 0.6667, 0.8333, 0.4823], ["Ga", 0.5, 0.0, 0.4823], ["Ga", 0.6667, 0.3333, 0.4823], ["Ga", 0.8333, 0.6667, 0.4823], ["Ga", 0.8333, 0.1667, 0.4823], ["N", 0.1667, 0.6667, 0.4688], ["N", 0.3333, 1.0, 0.4688], ["N", 0.1667, 0.1667, 0.4688], ["N", 0.3333, 0.5, 0.4688], ["N", 0.5, 0.8333, 0.4688], ["N", 0.5, 0.3333, 0.4688], ["N", 0.6667, 0.6667, 0.4688], ["N", 0.8333, 1.0, 0.4688], ["N", 0.6667, 0.1667, 0.4688], ["N", 0.8333, 0.5, 0.4688], ["N", 0.0, 0.8333, 0.4688], ["N", 1.0, 0.3333, 0.4688], ["Ga", 0.1667, 0.6667, 0.4275], ["Ga", 0.3333, 1.0, 0.4275], ["Ga", 0.1667, 0.1667, 0.4275], ["Ga", 0.3333, 0.5, 0.4275], ["Ga", 0.5, 0.8333, 0.4275], ["Ga", 0.5, 0.3333, 0.4275], ["Ga", 0.6667, 0.6667, 0.4275], ["Ga", 0.8333, 1.0, 0.4275], ["Ga", 0.6667, 0.1667, 0.4275], ["Ga", 0.8333, 0.5, 0.4275], ["Ga", 0.0, 0.8333, 0.4275], ["Ga", 1.0, 0.3333, 0.4275], ["N", 0.0, 0.5, 0.414], ["N", 0.1667, 0.8333, 0.414], ["N", 0.0, 0.0, 0.414], ["N", 0.1667, 0.3333, 0.414], ["N", 0.3333, 0.6667, 0.414], ["N", 0.3333, 0.1667, 0.414], ["N", 0.5, 0.5, 0.414], ["N", 0.6667, 0.8333, 0.414], ["N", 0.5, 0.0, 0.414], ["N", 0.6667, 0.3333, 0.414], ["N", 0.8333, 0.6667, 0.414], ["N", 0.8333, 0.1667, 0.414], ["Ga", 0.0, 0.5, 0.3727], ["Ga", 0.1667, 0.8333, 0.3727], ["Ga", 0.0, 0.0, 0.3727], ["Ga", 0.1667, 0.3333, 0.3727], ["Ga", 0.3333, 0.6667, 0.3727], ["Ga", 0.3333, 0.1667, 0.3727], ["Ga", 0.5, 0.5, 0.3727], ["Ga", 0.6667, 0.8333, 0.3727], ["Ga", 0.5, 0.0, 0.3727], ["Ga", 0.6667, 0.3333, 0.3727], ["Ga", 0.8333, 0.6667, 0.3727], ["Ga", 0.8333, 0.1667, 0.3727], ["N", 0.1667, 0.6667, 0.3592], ["N", 0.3333, 1.0, 0.3592], ["N", 0.1667, 0.1667, 0.3592], ["N", 0.3333, 0.5, 0.3592], ["N", 0.5, 0.8333, 0.3592], ["N", 0.5, 0.3333, 0.3592], ["N", 0.6667, 0.6667, 0.3592], ["N", 0.8333, 1.0, 0.3592], ["N", 0.6667, 0.1667, 0.3592], ["N", 0.8333, 0.5, 0.3592], ["N", 0.0, 0.8333, 0.3592], ["N", 1.0, 0.3333, 0.3592], ["H", 0.3333, 1.0, 0.3377], ["H", 0.1667, 0.1667, 0.3377], ["H", 0.3333, 0.5, 0.3377], ["H", 0.5, 0.8333, 0.3377], ["H", 0.6667, 0.6667, 0.3377], ["H", 0.6667, 0.1667, 0.3377], ["H", 0.8333, 0.5, 0.3377], ["H", 0.0, 0.8333, 0.3377], ["H", 1.0, 0.3333, 0.3377], ["Ga", 0.0013, 0.4978, 0.9996], ["Ga", 0.1631, 0.8296, 0.0021], ["Ga", 0.0005, 0.0005, 0.9995], ["Ga", 0.1662, 0.3311, 0.999], ["Ga", 0.3306, 0.6631, 0.9993], ["Ga", 0.3406, 0.1647, 0.9979], ["Ga", 0.5014, 0.4976, 0.0019], ["Ga", 0.6662, 0.8335, 0.9978], ["Ga", 0.4915, 0.9988, 0.0065], ["Ga", 0.6666, 0.3322, 0.0004], ["Ga", 0.8326, 0.6667, 0.0011], ["Ga", 0.8344, 0.1635, 0.998], ["N", 0.1671, 0.6636, 0.0139], ["N", 0.3262, 0.9947, 0.0162], ["N", 0.1717, 0.168, 0.0127], ["N", 0.3329, 0.4981, 0.0131], ["N", 0.4971, 0.8317, 0.0127], ["N", 0.5016, 0.3318, 0.0142], ["N", 0.6666, 0.6677, 0.0139], ["N", 0.8315, 0.9985, 0.0133], ["N", 0.6663, 0.1634, 0.0128], ["N", 0.8354, 0.4996, 0.0133], ["N", 0.9972, 0.8325, 0.0144], ["N", 0.9982, 0.3305, 0.013], ["Ga", 0.1668, 0.6661, 0.0548], ["Ga", 0.331, 0.9998, 0.0563], ["Ga", 0.1677, 0.167, 0.0538], ["Ga", 0.3326, 0.4991, 0.0545], ["Ga", 0.4999, 0.8315, 0.0548], ["Ga", 0.4996, 0.3326, 0.0549], ["Ga", 0.6672, 0.6673, 0.0547], ["Ga", 0.8332, 0.9997, 0.0541], ["Ga", 0.6687, 0.1676, 0.055], ["Ga", 0.8343, 0.5006, 0.0545], ["Ga", 0.9992, 0.8337, 0.055], ["Ga", 0.9999, 0.3329, 0.0542], ["N", 0.0, 0.5, 0.0683], ["N", 0.1667, 0.8333, 0.0683], ["N", 0.0, 0.0, 0.0683], ["N", 0.1667, 0.3333, 0.0683], ["N", 0.3333, 0.6667, 0.0683], ["N", 0.3333, 0.1667, 0.0683], ["N", 0.5, 0.5, 0.0683], ["N", 0.6667, 0.8333, 0.0683], ["N", 0.5, 0.0, 0.0683], ["N", 0.6667, 0.3333, 0.0683], ["N", 0.8333, 0.6667, 0.0683], ["N", 0.8333, 0.1667, 0.0683], ["Ga", 0.0, 0.5, 0.1096], ["Ga", 0.1667, 0.8333, 0.1096], ["Ga", 0.0, 0.0, 0.1096], ["Ga", 0.1667, 0.3333, 0.1096], ["Ga", 0.3333, 0.6667, 0.1096], ["Ga", 0.3333, 0.1667, 0.1096], ["Ga", 0.5, 0.5, 0.1096], ["Ga", 0.6667, 0.8333, 0.1096], ["Ga", 0.5, 0.0, 0.1096], ["Ga", 0.6667, 0.3333, 0.1096], ["Ga", 0.8333, 0.6667, 0.1096], ["Ga", 0.8333, 0.1667, 0.1096], ["N", 0.1667, 0.6667, 0.1231], ["N", 0.3333, 1.0, 0.1231], ["N", 0.1667, 0.1667, 0.1231], ["N", 0.3333, 0.5, 0.1231], ["N", 0.5, 0.8333, 0.1231], ["N", 0.5, 0.3333, 0.1231], ["N", 0.6667, 0.6667, 0.1231], ["N", 0.8333, 1.0, 0.1231], ["N", 0.6667, 0.1667, 0.1231], ["N", 0.8333, 0.5, 0.1231], ["N", 0.0, 0.8333, 0.1231], ["N", 1.0, 0.3333, 0.1231], ["Ga", 0.1667, 0.6667, 0.1644], ["Ga", 0.3333, 1.0, 0.1644], ["Ga", 0.1667, 0.1667, 0.1644], ["Ga", 0.3333, 0.5, 0.1644], ["Ga", 0.5, 0.8333, 0.1644], ["Ga", 0.5, 0.3333, 0.1644], ["Ga", 0.6667, 0.6667, 0.1644], ["Ga", 0.8333, 1.0, 0.1644], ["Ga", 0.6667, 0.1667, 0.1644], ["Ga", 0.8333, 0.5, 0.1644], ["Ga", 0.0, 0.8333, 0.1644], ["Ga", 1.0, 0.3333, 0.1644], ["N", 0.0, 0.5, 0.1779], ["N", 0.1667, 0.8333, 0.1779], ["N", 0.0, 0.0, 0.1779], ["N", 0.1667, 0.3333, 0.1779], ["N", 0.3333, 0.6667, 0.1779], ["N", 0.3333, 0.1667, 0.1779], ["N", 0.5, 0.5, 0.1779], ["N", 0.6667, 0.8333, 0.1779], ["N", 0.5, 0.0, 0.1779], ["N", 0.6667, 0.3333, 0.1779], ["N", 0.8333, 0.6667, 0.1779], ["N", 0.8333, 0.1667, 0.1779], ["Ga", 0.0, 0.5, 0.2192], ["Ga", 0.1667, 0.8333, 0.2192], ["Ga", 0.0, 0.0, 0.2192], ["Ga", 0.1667, 0.3333, 0.2192], ["Ga", 0.3333, 0.6667, 0.2192], ["Ga", 0.3333, 0.1667, 0.2192], ["Ga", 0.5, 0.5, 0.2192], ["Ga", 0.6667, 0.8333, 0.2192], ["Ga", 0.5, 0.0, 0.2192], ["Ga", 0.6667, 0.3333, 0.2192], ["Ga", 0.8333, 0.6667, 0.2192], ["Ga", 0.8333, 0.1667, 0.2192], ["N", 0.1667, 0.6667, 0.2327], ["N", 0.3333, 1.0, 0.2327], ["N", 0.1667, 0.1667, 0.2327], ["N", 0.3333, 0.5, 0.2327], ["N", 0.5, 0.8333, 0.2327], ["N", 0.5, 0.3333, 0.2327], ["N", 0.6667, 0.6667, 0.2327], ["N", 0.8333, 1.0, 0.2327], ["N", 0.6667, 0.1667, 0.2327], ["N", 0.8333, 0.5, 0.2327], ["N", 0.0, 0.8333, 0.2327], ["N", 1.0, 0.3333, 0.2327], ["H", 0.3333, 1.0, 0.2542], ["H", 0.1667, 0.1667, 0.2542], ["H", 0.3333, 0.5, 0.2542], ["H", 0.5, 0.8333, 0.2542], ["H", 0.6667, 0.6667, 0.2542], ["H", 0.6667, 0.1667, 0.2542], ["H", 0.8333, 0.5, 0.2542], ["H", 0.0, 0.8333, 0.2542], ["H", 1.0, 0.3333, 0.2542], ["Zr", 0.4983, 0.9917, 0.7212], ["Zr", 0.3558, 0.6499, 0.8347], ["N", 0.6602, 0.6584, 0.9122], ["N", 0.1793, 0.4767, 0.8499], ["O", 0.6922, 0.254, 0.8071], ["O", 0.1069, 0.0106, 0.6828], ["Zr", 0.5458, 0.7776, 0.7772], ["O", 0.4622, 0.0885, 0.6832], ["O", 0.1862, 0.1434, 0.9106], ["O", 0.7112, 0.5147, 0.8573], ["Sr", 0.14, 0.4001, 0.776], ["O", 0.3462, 0.2842, 0.6826], ["N", 0.8291, 0.6614, 0.633], ["Zr", 0.5242, 0.4928, 0.7443], ["O", 0.9796, 0.1189, 0.734], ["Zr", 0.669, 0.4718, 0.9373], ["O", 0.9636, 0.4644, 0.63], ["O", 0.1468, 0.3349, 0.9598], ["O", 0.8167, 0.139, 0.6806], ["Zr", 0.5047, 0.2602, 0.6646], ["Zr", 0.1846, 0.1908, 0.6514], ["O", 0.1373, 0.395, 0.7255], ["Zr", 0.263, 0.1554, 0.8316], ["Zr", 0.6824, 0.2427, 0.766], ["Sr", 0.5541, 0.0591, 0.841], ["O", 0.0413, 0.7707, 0.7449], ["O", 0.5235, 0.3698, 0.9085], ["Sr", 0.9829, 0.9432, 0.7677], ["O", 0.3612, 0.2096, 0.6304], ["N", 0.304, 0.0348, 0.8568], ["O", 0.8961, 0.3591, 0.7516], ["O", 0.3353, 0.5161, 0.9086], ["O", 0.0255, 0.0239, 0.6284], ["Zr", 0.3928, 0.1686, 0.8924], ["O", 0.0784, 0.2467, 0.6815], ["O", 0.0981, 0.1634, 0.8488], ["O", 0.7462, 0.8791, 0.7696], ["O", 0.5178, 0.4992, 0.9627], ["Sr", 0.987, 0.9337, 0.8731], ["O", 0.8357, 0.1592, 0.9588], ["O", 0.3718, 0.8019, 0.8612], ["O", 0.6424, 0.8152, 0.6274], ["N", 0.0024, 0.0047, 0.9599], ["O", 0.5077, 0.6106, 0.8459], ["Zr", 0.8399, 0.51, 0.6559], ["Sr", 0.9233, 0.5008, 0.8687], ["O", 0.8046, 0.874, 0.6703], ["Zr", 0.1704, 0.4996, 0.933], ["O", 0.0512, 0.7481, 0.859], ["Sr", 0.7335, 0.8963, 0.718], ["Zr", 0.1825, 0.2232, 0.7168], ["O", 0.3709, 0.3215, 0.8642], ["O", 0.1952, 0.0527, 0.7355], ["O", 0.0047, 0.8284, 0.9164], ["Zr", 0.5636, 0.5227, 0.8765], ["Zr", 0.8202, 0.833, 0.9357], ["O", 0.6668, 0.3431, 0.6325], ["Zr", 0.9642, 0.8506, 0.6536], ["Sr", 0.3353, 0.6318, 0.7079], ["N", 0.4492, 0.8177, 0.7442], ["Zr", 0.9902, 0.1593, 0.936], ["N", 0.1735, 0.862, 0.6363], ["Sr", 0.8611, 0.5386, 0.7262], ["Sr", 0.6365, 0.4714, 0.8088], ["O", 0.0286, 0.5182, 0.9607], ["Zr", 0.9214, 0.2588, 0.7171], ["Zr", 0.9717, 0.3033, 0.6527], ["O", 0.5417, 0.8845, 0.6832], ["O", 0.1421, 0.8195, 0.9638], ["Zr", 0.6914, 0.9779, 0.6535], ["N", 0.1511, 0.3322, 0.6312], ["O", 0.8305, 0.6608, 0.961], ["O", 0.333, 0.7031, 0.6346], ["O", 0.9286, 0.4142, 0.6859], ["N", 0.3208, 0.3279, 0.7487], ["N", 0.5614, 0.6299, 0.7142], ["Zr", 0.0042, 0.6652, 0.9366], ["O", 0.8275, 0.1509, 0.6272], ["O", 0.5216, 0.0018, 0.6312], ["Zr", 0.499, 0.6369, 0.9388], ["O", 0.962, 0.7132, 0.6857], ["O", 0.1385, 0.6455, 0.9091], ["N", 0.6513, 0.8172, 0.9583], ["O", 0.8672, 0.9961, 0.9096], ["Zr", 0.3428, 0.8688, 0.6541], ["Zr", 0.35, 0.1724, 0.7671], ["N", 0.3732, 0.1194, 0.9619], ["O", 0.5336, 0.588, 0.781], ["O", 0.2756, 0.829, 0.6981], ["O", 0.678, 0.3324, 0.962], ["O", 0.8389, 0.5114, 0.9153], ["N", 0.464, 0.0822, 0.7569], ["O", 0.6679, 0.4391, 0.6817], ["O", 0.5647, 0.1549, 0.8897], ["O", 0.3045, 0.9685, 0.912], ["O", 0.501, 0.8602, 0.8104], ["Sr", 0.606, 0.6345, 0.6634], ["O", 0.7043, 0.1157, 0.7312], ["Zr", 0.1289, 0.8736, 0.7094], ["Zr", 0.2291, 0.8309, 0.8786], ["Zr", 0.1921, 0.344, 0.8748], ["N", 0.6449, 0.4011, 0.7563], ["O", 0.0504, 0.3275, 0.9066], ["O", 0.3304, 0.6413, 0.96], ["Zr", 0.1887, 0.0091, 0.942], ["Sr", 0.5954, 0.1067, 0.9378], ["Sr", 0.2792, 0.8341, 0.7797], ["O", 0.2832, 0.624, 0.7943], ["O", 0.4155, 0.2751, 0.8053], ["O", 0.1913, 0.0329, 0.7955]]}, "definitions": "The barrier for holes is the channel's valence edge less the insulator's, and that for electrons is the insulator's conduction edge less the channel's. By our own rule, the glass's valence edge passes over one filled level for every 20 anions, which in oxides usually puts it 0.2 to 0.7 eV under the highest, and with nitrogen can put it further. Its conduction edge passes over up to as many empty levels that are spread over fewer than ten atoms.", "notes_on_the_results": {"known_limit": "Against 12 measured cases on GaN and SiC, ten of this method's conduction edges were within about 0.8 eV, as often high as low. MgO's was about 3 eV too low, and that of an oxide of Al and Ti 1.5 eV too high. So a change in the barrier for electrons between insulators was no better than predicting none. "}, "run_times": ["r²SCAN and HSE06 on the channel's crystal (4 atoms): 11 s on 16 vCPUs (Intel Xeon).", "melt, quench and vibrations of the glass with PET-MAD, 6 runs (102 atoms): 1,899 to 3,246 s each on 4 vCPUs (AMD EPYC).", "r²SCAN relaxation of the glass in the DFT code, 6 runs (102 atoms): 180 to 456 s each on 16 vCPUs (AMD EPYC, Intel Xeon).", "levels of the glass in the DFT code, once with HSE06 and twice with dielectric-dependent PBE0, 6 runs (102 atoms): 220 to 467 s each on 16 vCPUs (AMD EPYC, Intel Xeon).", "melt and quench of the insulator on the channel with PET-MAD, 10 runs (278 atoms): 698 to 2,138 s each on 16 vCPUs (AMD EPYC, Intel Xeon).", "r²SCAN relaxation of the stack in the DFT code, 10 runs (368 atoms): 412 to 1,129 s each on 16 vCPUs (AMD EPYC, Intel Xeon)."]}